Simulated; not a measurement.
{"film": "amorphous In–Ga oxide (In:Ga = 1:5)", "defect": "one added O", "series": "Added O atoms in amorphous In–Ga oxide (In:Ga = 1:5), from site to site", "method": "Plane-wave PAW DFT in our DFT code, at the one k-point (¼, ¼, ¼) and at the film's own fixed lattice. r²SCAN found the structures, with the middle of a smooth cutoff at 330 eV in the searches and then at 540 eV. HSE06, DD-PBE0 and HISS are single points at those structures, at 510 eV. DD-PBE0 has 1/ε∞ = 0.298 of exact exchange, by the film's calculated ε∞, and HISS is a double range-separated hybrid. An even number of electrons was relaxed without spin, and then tested for a lower magnetic state in r²SCAN, but in the hybrids only at a peroxide's saddles with a narrow gap. \"HSE06, relaxed\" is no single point, but has each structure converged again in HSE06. At each charge DFT relaxed starting structures about the site. Where a first round of those gave a form of the wanted sort, with an even number of electrons, a learned potential proposed more. The lowest form of that sort was taken, which needn't be the lowest in the cell. Where hops were searched, it then settled, step by step, into any lower minimum that it reaches with its charge kept, either over less than 0.2 eV or, if that minimum is no hop away, by a way no higher than its lowest hop. The film wasn't annealed about it. At −2 the added O is an oxide ion like the rest, and is taken to be the one that is left over when all O are matched to the perfect film's sites by the least movement. At 0 two O are bonded, as a peroxide. The first starts lay within about 3.5 Å of the chosen O, and were followed wherever they relaxed to. The charge −1, which has one hole within 4.2 Å of the added O, was searched from their forms. A single hole counts as trapped if two atoms have at least 0.45 of its spin in r²SCAN, by Hirshfeld's moments. r²SCAN tends to spread a hole, and to distort the film too little about it. It may find none where a hybrid would, and the hybrids' single points may bind one too weakly. That, or a missed form, would make the correlation energy U too low. So a hole was also relaxed in HSE06 directly, with the metals pushed back from one O near the defect, and the spin set there. It began from r²SCAN's lowest minimum, or from the form with no hole, and r²SCAN's starts may include its result. In \"HSE06, relaxed\", levels and comparisons between sites take the lower of the two forms, unless that hole went over 4.2 Å away. Where it's over 0.1 eV the lower, those comparisons leave out the other methods' values that involve this charge, as a film's means always do. They leave out those values in every method where HSE06's hole didn't stay at the defect, and r²SCAN's lies over 0.2 eV above one that spread or went elsewhere. A formation energy has the Fermi level at the same method's conduction edge, counts O from ½O₂ at rest, and has Kumagai and Oba's correction for a charge's images. A level (q/q′) is the Fermi level at which those charges' lowest forms tie. Unless they say otherwise, levels are counted from the same method's conduction edge in the perfect cell, with its atoms at rest, so a positive one is in the band. The valence edge is that cell's highest filled level, and a level under it means that the holes would rather be in the band. Two charges' forms may lie at different places, and what is calculated from both then includes the energy of that move. The edges are from a 2×2×2 mesh through Γ. Electrons that spread over more than a quarter of the atoms are the band's, and give no value. Atoms' charges and spins, lengths and harmonic wavenumbers are r²SCAN's, the last with all but the defect's own atoms held. A free energy adds the ideal gases, those atoms' modes and an O₂'s spin states, less the chosen O's three modes for each O of the film that those atoms include or replace, and no other change in the film's vibrations or edges. To see whether the glass itself had relaxed, each of r²SCAN's forms was undone and relaxed, which can miss a gain. A form one hop away wasn't, and may include one. It's the end of a hop that was recorded, and others may end lower. In, Ga and Zn count as bonded to O, F or N within 2.65, 2.35 and 2.5 Å, and to Cl within 0.35 more. Two anions are bonded within 2.1 Å, or 2.3 with Cl. A metal's count of O leaves out an added O₂. Its bond to O is broken or made if it passes that length by 0.15 Å on both sides. Coordinates are in Å from the middle of the defect's anions, or from the O that has most of a lone hole, as are a form's distances to the chosen site and to other forms. The film's change leaves out any atom that is added or taken out, with its bonds.", "film's_making": "The film is modelled by 8 cubic, periodic and stoichiometric cells of 180 atoms, with no surface and no hydrogen of their own. A learned potential cooled each from a melt, at 10 K/ps from 1,900 to 700 K, at no pressure. r²SCAN relaxed the cells to zero pressure, though a cube keeps a shear stress of about 1 GPa, and aged them: it put a vacancy (neutral, and +2) or a proton at each O, or a hydride beside each metal atom, relaxed, undid that and relaxed again, and kept any form that was over 0.04 eV lower with no O–O or metal–metal bond. A wider search can still find lower ones. A sputtered or ALD film isn't made so, and its structure may differ.", "known_errors": "At 30 sites of ten such defects in three compositions, r²SCAN's search was repeated with up to twice the starts and other random shakes. Of their 55 forms, 51 kept their energy within 0.05 eV. The other four differed by 0.3 to 0.5 eV (20 to 35% of r²SCAN's mean gap), two each way, so a search can miss a lower form. In cells four times as large, relaxed again in r²SCAN at the lower cutoff and with no new search, 55 formation energies moved by 0.13 eV, and 39 levels by 0.12 (root mean squares; both about 9% of that gap). Those of charged added O, of two holes and of two trapped electrons moved by up to 0.5. At the same structures, 16 r²SCAN levels differed in VASP by 0.04 eV, and 47 formation energies by 0.08 (root mean squares; 3 and 6% of that gap). From each method's conduction edge, 27 two-electron levels of added O, and of N, F or Cl in an O's place, lay on average 0.60 eV higher in r²SCAN than in the RPA with G₀W₀'s edge, and 0.42 higher in HSE06 (20 and 14% of G₀W₀'s gap). DD-PBE0's and HISS's differed from the RPA's by 2 and 4% of it (root mean squares).", "lab_check": "No energy or level of this defect in an amorphous film was compared with a measurement, so those and their trends with composition are unchecked. We found no sound measured energy of a peroxide of In, Ga or Zn. In crystals, the enthalpies of making Li₂O₂, SrO₂ and BaO₂ from their metals' oxides and O₂ were compared with measured ones, at 298 K and with r²SCAN's harmonic modes. HSE06's were too high by 0.29 eV for each added O (a root mean square; 49% of their size), which misses our bar of 0.2 eV, DD-PBE0's by 49%, HISS's by 41% and r²SCAN's by 27%. HSE06's changes between metals were off by 17% of the measured changes, within our bar of 50%. HSE06's gap of amorphous InGaZnO₄ is 21% under measured ones, and DD-PBE0's and HISS's are 8 to 9% over.", "cell": {"atoms": "In12 Ga60 O108", "side_Å": 13.06, "film's_density_g/cm³": 5.5}, "site": "cell 3, site 95, an O that was chosen at random, apart from its cell's others", "cell's_gap_eV": {"r²SCAN": 2.07, "HSE06": 3.22, "DD-PBE0": 4.42, "HISS": 4.27, "HSE06, relaxed": 3.26}, "calculated_static_permittivity_in_the_correction": 11.8, "charges": [{"charge": "0", "starting_structures": "51", "it_is": "a peroxide ion", "bonds": ["O–O at 1.457 Å"], "its_anions": [{"atom": "O", "its_metals_(and_how_many_O_each_has)": "Ga at 2.00 Å (5 O), Ga at 2.02 Å (5 O)", "Bader_charge_e": -0.73}, {"atom": "O", "its_metals_(and_how_many_O_each_has)": "Ga at 1.86 Å (4 O), In at 2.52 Å (6 O)", "Bader_charge_e": -0.71}], "from_the_chosen_site_Å": 2.91, "film's_change": {"furthest_move": "O by 0.43 Å", "bonds_broken": "1 Ga–O"}, "atoms_within_3.5_Å_xyz": "O 0.29 0.32 -0.59; O -0.29 -0.32 0.59; Ga -1.22 1.09 1.36; Ga 1.91 -0.71 -1.15; Ga -1.16 1.27 -1.61; O -1.95 -0.54 -1.54; O -1.33 2.32 0.01; O 1.90 -1.90 0.27; In -0.05 -2.79 0.99; O 2.75 0.99 -0.67; O 0.89 -1.21 -2.63; Ga -2.89 -1.13 -0.02; Ga -0.83 -1.68 -2.50; O -2.85 0.18 1.32; O 0.77 -1.49 2.71; O 0.40 2.02 -2.46; Ga 1.81 2.46 -1.24; O -0.58 1.28 3.03; Ga 2.44 -1.43 1.96; O -2.08 -2.71 0.48", "its_own_atoms'_wavenumbers_cm⁻¹": [945, 588, 536, 316, 294, 192], "highest_filled_Kohn–Sham_level,_where_it's_over_the_valence_edge_and_lies_at_the_defect,_from_the_conduction_edge_eV": {"HSE06, relaxed": -3.08}, "formation_energy_eV": {"r²SCAN": 0.85, "HSE06": 0.98, "DD-PBE0": 0.93, "HISS": 0.8, "HSE06, relaxed": 0.97}, "to_add_for_a_free_energy_eV": {"against": "0.2 bar of O₂"}}, {"charge": "−1", "starting_structures": "16, of which 6 trapped their charge on other atoms", "its_anions": [{"atom": "O", "its_metals_(and_how_many_O_each_has)": "Ga at 2.00 Å (5 O), Ga at 2.01 Å (5 O), In at 2.11 Å (5 O)", "Bader_charge_e": -1.02, "spin": 0.46}], "atoms_with_at_least_0.1_of_the_hole's_spin": [{"atom": "O", "its_metals_(and_how_many_O_each_has)": "Ga at 2.00 Å (5 O), Ga at 2.01 Å (5 O), In at 2.11 Å (5 O)", "Bader_charge_e": -1.02, "spin": 0.46, "is_the_defect's_own_atom": true}, {"atom": "O", "its_metals_(and_how_many_O_each_has)": "Ga at 1.85 Å (4 O), Ga at 2.06 Å (5 O)", "Bader_charge_e": -1.06, "spin": 0.41, "from_the_first_Å": 2.26, "is_the_defect's_own_atom": false}], "from_the_chosen_site_Å": 3.58, "film's_change": {"furthest_move": "O by 1.41 Å", "move_over_0.5_Å": "2 O and 1 Ga", "bonds_broken": "2 In–O and 1 Ga–O", "bonds_made": "1 In–O and 5 Ga–O"}, "atoms_within_3.5_Å_xyz": "O 0.00 0.00 0.00; Ga 1.57 1.07 -0.64; Ga -0.98 0.13 -1.75; In -0.66 -1.28 1.54; O -0.27 2.21 0.40; O 0.56 1.01 -2.25; O -0.09 -2.74 0.10; O 2.65 0.49 0.75; O -2.30 1.27 -1.00; O -1.74 -1.59 -1.83; O 0.35 0.34 2.96; O -2.66 -0.99 1.07; Ga 2.13 0.44 2.49; Ga -3.28 0.64 0.45", "formation_energy_eV": {"r²SCAN": 0.0, "HSE06": 0.21, "DD-PBE0": -0.24, "HISS": -0.01, "HSE06, relaxed": 0.18}, "of_which_the_images'_correction_in_r²SCAN_eV": 0.09, "the_hole_as_it_relaxed_in_HSE06_directly,_with_that_method's_lengths_and_spins": {"its_anions": [{"atom": "O", "its_metals_(and_how_many_O_each_has)": "Ga at 2.01 Å (5 O), Ga at 2.02 Å (5 O), In at 2.10 Å (5 O)", "spin": 0.48}], "atoms_with_at_least_0.1_of_the_hole's_spin": [{"atom": "O", "its_metals_(and_how_many_O_each_has)": "Ga at 2.01 Å (5 O), Ga at 2.02 Å (5 O), In at 2.10 Å (5 O)", "spin": 0.48, "is_the_defect's_own_atom": true}, {"atom": "O", "its_metals_(and_how_many_O_each_has)": "Ga at 1.85 Å (4 O), Ga at 2.08 Å (5 O)", "spin": 0.44, "from_the_first_Å": 2.19, "is_the_defect's_own_atom": false}], "from_the_chosen_site_Å": 3.56, "from_the_other_charges'_forms_Å": {"0": 1.8, "−2": 0.3}, "film's_change": {"furthest_move": "O by 1.41 Å", "move_over_0.5_Å": "2 O and 1 Ga", "bonds_broken": "2 In–O and 1 Ga–O", "bonds_made": "1 In–O and 5 Ga–O"}, "formation_energy_eV": {"HSE06, relaxed": 0.18}}}, {"charge": "−2", "starting_structures": "48", "it_is": "an oxide ion", "its_anions": [{"atom": "O", "its_metals_(and_how_many_O_each_has)": "Ga at 1.89 Å (5 O), Ga at 1.92 Å (5 O), In at 2.02 Å (5 O)", "Bader_charge_e": -1.31}], "from_the_chosen_site_Å": 3.79, "film's_change": {"furthest_move": "O by 1.35 Å", "move_over_0.5_Å": "4 O and 1 Ga", "bonds_broken": "2 In–O and 3 Ga–O", "bonds_made": "1 In–O and 5 Ga–O"}, "atoms_within_3.5_Å_xyz": "O 0.00 0.00 0.00; Ga 1.15 1.49 -0.17; Ga -0.94 0.31 -1.64; In -0.68 -1.19 1.48; O 0.58 1.40 -2.00; O -0.18 2.72 0.45; O -0.14 -2.78 0.18; O 2.56 0.78 0.78; O -2.21 1.52 -0.91; O -1.72 -1.40 -1.79; O -2.69 -0.80 1.12; O 0.41 0.64 3.02; Ga -3.23 0.87 0.50; Ga 2.18 0.68 2.56; Ga 1.66 -3.06 0.18", "its_own_atoms'_wavenumbers_cm⁻¹": [709, 510, 264], "formation_energy_eV": {"r²SCAN": -1.44, "HSE06": -1.66, "DD-PBE0": -2.66, "HISS": -2.49, "HSE06, relaxed": -1.71}, "of_which_the_images'_correction_in_r²SCAN_eV": 0.38, "to_add_for_a_free_energy_eV": {"against": "0.2 bar of O₂", "100 °C": 0.4}}], "between_the_charges'_forms_in_r²SCAN_Å": {"0 and −1": 1.9, "0 and −2": 2.1, "−1 and −2": 0.2}, "levels_from_the_conduction_edge_eV": {"(0/−2)": {"r²SCAN": -1.15, "HSE06": -1.32, "DD-PBE0": -1.8, "HISS": -1.65, "HSE06, relaxed": -1.34}, "(0/−1)": {"r²SCAN": -0.85, "HSE06": -0.77, "DD-PBE0": -1.18, "HISS": -0.81, "HSE06, relaxed": -0.8}, "(−1/−2)": {"r²SCAN": -1.45, "HSE06": -1.87, "DD-PBE0": -2.42, "HISS": -2.49, "HSE06, relaxed": -1.89}}, "those_levels_over_the_valence_edge_eV": {"(0/−2)": {"r²SCAN": 0.92, "HSE06": 1.9, "DD-PBE0": 2.62, "HISS": 2.62, "HSE06, relaxed": 1.92}, "(0/−1)": {"r²SCAN": 1.22, "HSE06": 2.45, "DD-PBE0": 3.24, "HISS": 3.46, "HSE06, relaxed": 2.46}, "(−1/−2)": {"r²SCAN": 0.63, "HSE06": 1.35, "DD-PBE0": 2.0, "HISS": 1.78, "HSE06, relaxed": 1.37}}, "correlation_energy_U,_the_second_electron's_level_less_the_first's_eV": {"r²SCAN": -0.59, "HSE06": -1.1, "DD-PBE0": -1.24, "HISS": -1.68, "HSE06, relaxed": -1.1}, "stablest_of_these_charges_at_the_conduction_edge,_before_any_hop": {"r²SCAN": "−2", "HSE06": "−2", "DD-PBE0": "−2", "HISS": "−2", "HSE06, relaxed": "−2"}, "those_methods_agree_on_it": true, "notes": ["At charge −2, this is the form into which it settled while its hops were searched, 0.09 eV under the first search's lowest in r²SCAN.", "At charge −1, the film doesn't go back once the defect is undone, but in r²SCAN stays 0.07 eV over where it began.", "At charge −2, the film doesn't go back once the defect is undone, but in r²SCAN stays 0.17 eV over where it began."], "note_on_the_runs": "A run of rough relaxations has up to four, with the time of all and the steps of the longest.", "run_times": ["rough r²SCAN relaxations of a search, in our DFT code, 50 runs (180 to 181 atoms): 92 to 1,703 s each on 4 vCPUs (AMD EPYC, AMD EPYC 9755, Intel Xeon).", "relaxations with a learned potential, and not DFT, 2 runs (181 atoms): 7 to 10 s each on one shared H100.", "r²SCAN relaxation and single point, in our DFT code, 8 runs (180 to 181 atoms): 192 to 780 s each on 8 vCPUs (AMD EPYC, AMD EPYC 9755, Intel Xeon, Intel Xeon 6975P-C).", "single points in HSE06, DD-PBE0, HISS, with the search for lower states, in our DFT code, 6 runs (180 to 181 atoms): 39 to 142 s each on one H100.", "HSE06 relaxation and single point, in our DFT code, 8 runs (180 to 181 atoms): 25 to 63 s each on one H100.", "r²SCAN force constants by finite differences, in our DFT code, 4 runs (180 to 181 atoms): 220 to 574 s each on 8 vCPUs (AMD EPYC, AMD EPYC 9755, Intel Xeon).", "the molecule O₂ in each method, in our DFT code (2 atoms): 52 s on one H200.", "single points in r²SCAN, HSE06, DD-PBE0, HISS, with the search for lower states, in our DFT code (180 atoms): 137 s on one H100.", "single points in HSE06, with the search for lower states, in our DFT code (180 atoms): 44 s on one H100."]}